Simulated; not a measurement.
{"formula": "LaGa6", "space_group": "P4/nbm", "property": "electron–phonon coupling and superconductivity", "method": {"name": "An attempt at harmonic phonons and their coupling to the electrons by linear response in r²SCAN, without spin–orbit coupling", "program": "dft", "known_error": "In our tests, several metals that have been made had an imaginary phonon in PBEsol, and of the 48 that didn't, three had one in r²SCAN."}, "notes": ["The remaining notes are on the crystal's structure and ground state.", "A real form can lie above another if it is made at high pressure or temperature. DFT can also misrank two forms, as r²SCAN puts rutile above anatase, and hcp Co above bcc."], "values": {"electron_phonon_coupling_lambda": null, "superconducting_temperature_K": null}, "structure": {"origin_choice": 2, "cell": {"a": 6.084, "c": 7.687}, "sites": [["La", "2c", 0.75, 0.25, 0], ["Ga", "4g", 0.25, 0.25, 0.161], ["Ga", "8m", 0.0186, 0.9814, 0.3422]], "relaxed_in": "r²SCAN", "starting_structure": "a calculated one from the Materials Project"}, "ground_state": {"method": "r²SCAN", "program": "dft", "energy_above_hull_meV_per_atom": 15, "magnetic_order": "none"}, "notes_on_the_results": {"notes": ["No value is given. In r²SCAN it has an imaginary harmonic phonon, of 7.5i meV at Γ. The crystal may distort, or be held by its atoms' own motion, or the functional may be wrong. Over the two modes of that frequency, Ga has 100% of the atoms' mean square displacement. That displacement is 99% in the plane of a and b. Of the mean square motion between Ga and its nearest neighbours (Ga), 1% is along the bonds and the rest across them. The run stops at the first phonon past about 2.5i meV, so any that it hadn't reached may be more strongly imaginary.", "The remaining notes are on the crystal's structure and ground state.", "The crystal lies 15 meV per atom above another structure of this formula, one from our own calculations in space group C2/m."]}, "run_times": {"this_property": ["r²SCAN single point, 2 runs (14 atoms): 8 s (36 k-points) and 24 s (320 k-points) on 4 vCPUs (AMD EPYC).", "r²SCAN relaxation (14 atoms, 150 k-points, 2 steps): 7 s on 16 vCPUs (AMD EPYC).", "r²SCAN DFPT electron–phonon coupling with its ground state, Boltzmann resistivity and Eliashberg equations, stopped early after an imaginary phonon (14 atoms, 108 k-points, 4-point q-mesh): 5.7 min on 60 vCPUs (Intel Xeon).", "Together these used 5.8 vCPU-hours."]}}